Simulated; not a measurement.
{"material": "amorphous Zn₆₀In₄₀ oxide", "family": "amorphous oxide semiconductors", "design": {"base": "Zn", "second": "In", "second_percent": 40, "third": null, "third_percent": 0, "fourth": null, "fourth_percent": 0}, "nominal_atomic_percent": {"In": 18.18, "O": 54.55, "Zn": 27.27}, "method": "The learned potential PET-MAD-S 1.6 cooled 6 melts of about 99 atoms (starting temperature 2600 to 3300 K) at 57 to 190 K/ps, with its pressure corrected to DFT's, to 45% of their starting temperature, and then to 300 K in a few ps. r²SCAN+rVV10 then relaxed each glass's atoms and volume at 0 K. Springs kept the hot anions from pairing. So fast a quench leaves more disorder than a real glass has, and the composition may really crystallise or unmix. VASP then calculated the cells in r²SCAN+rVV10 at one k-point, without spin. A cell counts as relaxed if no force is over 0.15 eV/Å. A learned potential proposes how the ions follow a strain or a field, and directions in which it slides are pinned. That can leave one cell's modulus a fifth too high. The moduli are Voigt's averages, an upper bound. Neighbours are counted within 1.32 times the cation's usual distance to its three nearest anions, and their means are over the cations. The mean bond length averages each kind of bond's median. The formation energy is from the elements' crystals and molecules, whose runs had their own cutoff and k-meshes, with no correction. The electrons' responses are plain r²SCAN's. ε∞ is from our DFT code, by perturbation theory on a 3×3×3 mesh, with the cells as VASP had relaxed them. The ions' part of κ is VASP's, with Born charges from a finite field at one k-point. The spectrum is VASP's, of independent electrons on a 3×3×3 mesh, with the empty bands raised by HSE06's shift. Tauc's line is fitted where α is 30,000 to 200,000 per cm, and no gap is given where it ends well below the cells' lowest transitions. The index is at 633 nm, from our DFT code's ε∞, with that spectrum's dispersion.", "check_against_measurements": {"summary": "Against measurements on dense films and bulk glasses of oxides and oxynitrides, this method's mean error, and its root-mean-square error in a change, were: density 1% low and 5% (45 cases); Young's modulus 18% low and 21% (29 cases); index 1% high and 3% (34 cases); dielectric constant κ 3% low and 37% (76 cases); Tauc gap 13% low and 23% (31 cases, and 1 with no value). Over amorphous materials of all sorts, they were 1% high and 2% for 50 bond lengths, and 1% high and 13% for 53 coordination numbers. No formation energy or thermal conductivity was compared. Those cases had ε∞ from VASP's finite field at one k-point, so the index and κ with our DFT code's ε∞ haven't been compared with measurements.", "properties": {"density": {"bar": "met", "least_change_taken_as_resolved": "12%"}, "Young's modulus": {"bar": "missed, with an error in a change of 21% (23% among films), against a bar of 11% and 64% for predicting no change", "least_change_taken_as_resolved": "26%"}, "refractive index": {"bar": "missed, with an error in a change of 4.1% among films, against a bar of 3.5% and 19% for predicting no change", "least_change_taken_as_resolved": "7%"}, "dielectric constant κ": {"bar": "missed, with an error in a change of 37% (45% among films), against a bar of 15% and 90% for predicting no change", "least_change_taken_as_resolved": "57%"}, "mean bond length": {"bar": "missed, with an error in a change of 2.7% among films, against a bar of 2% and 22% for predicting no change", "least_change_taken_as_resolved": "4%"}, "mean coordination number": {"bar": "missed, with an error in a change of 13% (15% among films), against a bar of 10% and 69% for predicting no change", "least_change_taken_as_resolved": "17%"}}}, "density_g_per_cm3": {"mean": 6.164, "standard_error": 0.04, "cells": 6}, "youngs_modulus_gpa": {"mean": 96.081, "standard_error": 3.026, "cells": 6}, "refractive_index": {"mean": 2.215, "standard_error": 0.008, "cells": 4}, "static_dielectric_constant": {"mean": 13.586, "standard_error": 0.368, "cells": 4}, "mean_coordination": {"mean": 4.644, "standard_error": 0.026, "cells": 6}, "mean_bond_length_angstrom": {"mean": 2.06, "standard_error": 0.003, "cells": 6}, "formation_energy_ev_per_atom": {"mean": -1.642, "standard_error": 0.007, "cells": 6}, "reuss_lower_bound_on_youngs_modulus_gpa": 88.299, "neighbours": {"In": {"O": {"number": 5.398, "median_distance_angstrom": 2.151}}, "O": {"In": {"number": 1.799, "median_distance_angstrom": 2.151}, "Zn": {"number": 2.071, "median_distance_angstrom": 1.981}}, "Zn": {"O": {"number": 4.142, "median_distance_angstrom": 1.981}}}, "notes_on_the_results": {"remarks": ["1 of the 6 melts showed Bragg peaks at first, and ended amorphous only when cooled again, faster.", "HSE06's highest filled and lowest empty levels at Γ, which may be a defect's, lie 2.15, 2.13, 2.26, 2.18 eV apart in the cells. It puts the six levels on each side of the gap 1.20 eV further apart, on average, than r²SCAN does.", "No Tauc gap is given, since the fitted line ends below the cells' lowest transitions.", "The cells' own indices are 2.227, 2.191, 2.218, 2.224, and those cells' mean density is 6.158 g/cm³."]}, "run_times": ["melt and quench on the learned potential PET-MAD-S 1.6, 6 runs (99 atoms): 2,056 to 3,878 s each on 16 vCPUs (AMD EPYC, Intel Xeon).", "r²SCAN response to a field in our DFT code, 4 runs (99 atoms): 30 to 32 s each on one H100."]}